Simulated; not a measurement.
{"formula": "CaMoO4", "space_group": "I4_1/a", "property": "the elastic constants, and the bulk, shear and Young's moduli", "method": {"name": "small strains, starting from the crystal as relaxed in vdW-DF2", "program": "VASP 6.6.1", "run_in": "vdW-DF2", "as_run": ["VASP strained the relaxed crystal, in vdW-DF2."], "in_general": "The cell is strained slightly along each independent direction, its atoms are relaxed, and the elastic constants are read from the stresses, in the ground state's own method and magnetic order. The moduli are Hill's means for a dense polycrystal at 0 K. They say how a perfect crystal gives at first, and nothing of when it yields or breaks. Our DFT code, VASP or ABINIT gives the forces and stresses, and our own scripts fit the constants to them. Outside our DFT code they also relax the atoms, and they correct VASP's stress for its cutoff."}, "notes": ["VASP strained the relaxed crystal, in vdW-DF2."], "values": {"bulk_modulus_in_GPa": 76, "shear_modulus_in_GPa": 37, "Young's_modulus_in_GPa": 95}, "structure": {"origin_choice": 2, "cell": {"a": 5.337, "c": 11.683}, "sites": [["Ca", "4a", 0, 0.25, 0.125], ["Mo", "4b", 0, 0.25, 0.625], ["O", "16f", 0.1466, 0.0051, 0.7089]], "relaxed_in": "vdW-DF2", "starting_structure": "a measured one from the Crystallography Open Database"}, "notes_on_the_results": {"notes": ["Elastic constants in GPa (atoms relaxed under strains of about 1%, x along a and y in the plane of a and b): C₁₁ = 133, C₁₂ = 52.9, C₁₃ = 48.7, C₃₃ = 117, C₄₄ = 33.9, C₆₆ = 41.5, C₁₆ = −9.1.", "A polycrystal, by Hill's mean: bulk modulus 75.7 GPa, shear modulus 36.9 GPa, Young's modulus 95.2 GPa, Poisson's ratio 0.29."]}, "run_times": {"this_calculation": ["The learned potential PET-OMat, finite-difference Hessian to precondition DFT's relaxation, 5 runs (12 atoms): 10 to 11 s each on 4 vCPUs (AMD EPYC), summing to 52 s.", "VASP, vdW-DF2 relaxation in a fixed cell for the elastic constants, 5 runs (12 atoms, 128 k-points): from 2.6 min (2 steps) to 10 min (5 steps) on 16 vCPUs (AMD EPYC), summing to 27 min.", "Together these used 7.2 vCPU-hours."]}}